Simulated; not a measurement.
{"formula": "AgTe", "space_group": "Pnma", "property": "orbital make-up of the electronic states", "method": {"name": "r²SCAN+rVV10, with Löwdin's projections of the states", "program": "our DFT code", "known_error": "In our tests on 61 crystals, our DFT code and VASP agreed within 0.05 eV on a centre and 1 point on a share nine times in ten, but another choice of orbitals often changes a share by 10 to 60% of itself, and typically moves a centre by 0.1 eV, or by 0.3 for an early metal's d and 0.7 for a metal's p."}, "notes": ["Our DFT code projects the states on free atoms' orbitals, made orthogonal by Löwdin's method, and our own script averages over energy, so counts and shares are approximate.", "A shell's centre is the mean energy of the middle 80% of its filled states, over all its element's atoms, and its marks are the means around their 10% and 90% points. Its count includes its share of the bonds, so a formally empty shell has one too.", "Energies are from the valence-band top, and states are counted down to −12 eV, or −17 for Te 5s and Te 5p. A shell may have gaps between its marks, so its centre is a mean and needn't be a level. Weight in a distant band can pull a mark far out, and the centre too.", "The shares of the highest filled and the lowest empty state are means over any states that are degenerate with them. Those within 0.3 eV can differ, since a flatter band nearby can outweigh that state.", "The rest of the states lies in shells that aren't named, such as most elements' outer s, or in no orbital, as between the atoms. Most metals' empty p shells aren't projected on, so their neighbours' counts and shares take in part of that weight.", "These states are calculated without spin–orbit coupling, which would split Te 5p.", "The remaining notes are on the crystal's structure and ground state.", "r²SCAN+rVV10 puts Cu's and Ag's filled d levels too high, so such a compound's gap is typically 0.6 to 1.1 eV too narrow, and can close."], "caution": "The crystal's structure or ground state is in some doubt; see the notes after the results.", "values": {"filled_shells": {"Ag 4d": {"electrons_per_atom": 9.9, "centre_eV": -4.25, "lower_mark_eV": -5.3, "upper_mark_eV": -2.9}, "Te 5s": {"electrons_per_atom": 1.9, "centre_eV": -11.39, "lower_mark_eV": -12.9, "upper_mark_eV": -6.6}, "Te 5p": {"electrons_per_atom": 4.4, "centre_eV": -3.0, "lower_mark_eV": -5.6, "upper_mark_eV": -0.7}}, "shares_within_0.3_eV_of_the_valence_band_top_percent": {"Te 5p": 77, "Ag 4d": 17, "Te 5s": 1, "the rest": 4}, "shares_within_0.3_eV_of_the_conduction_band_bottom_percent": {"Te 5p": 62, "Te 5s": 12, "Ag 4d": 5, "the rest": 22}, "shares_of_the_highest_filled_state_percent": {"Te 5p": 76, "Ag 4d": 18, "Te 5s": 2, "the rest": 4}, "shares_of_the_lowest_empty_state_percent": {"Te 5p": 60, "Te 5s": 16, "Ag 4d": 8, "the rest": 16}}, "structure": {"cell": {"a": 19.889, "b": 8.941, "c": 4.656}, "sites": [["Ag", "4c", 0.0578, 0.25, 0.2099], ["Ag", "4c", 0.3457, 0.25, 0.2155], ["Ag", "8d", 0.0688, 0.4959, 0.6086], ["Te", "4c", 0.2402, 0.25, 0.8109], ["Te", "4c", 0.4746, 0.25, 0.7993], ["Te", "8d", 0.1586, 0.0226, 0.0692]], "relaxed_in": "r²SCAN+rVV10", "starting_structure": "a calculated one from the Materials Project"}, "ground_state": {"method": "r²SCAN+rVV10", "program": "our DFT code", "energy_above_hull_meV_per_atom": 8, "magnetic_order": "none"}, "notes_on_the_results": {"notes": ["The remaining notes are on the crystal's structure and ground state.", "Learned potentials relaxed some other structures of this formula and put them higher, and DFT didn't calculate them, so one may still be lower."]}, "run_times": {"this_property": ["Our DFT code, r²SCAN+rVV10 single point with density of states (32 atoms, 84 k-points, 252-point k-mesh for the density of states): 2.2 min on 16 vCPUs (AMD EPYC)."]}}